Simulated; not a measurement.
{"formula": "Cu2Fe3Ti(PO4)6", "space_group": "P1", "property": "magnetic ground state among collinear orders", "method": {"name": "r²SCAN+U (U = 3 eV on Cu, 2.5 eV on Fe and 1.4 eV on Ti)", "program": "dft", "known_error": "On oxides and halides with a U in our tests, it told rightly whether a magnet has a net moment or is an antiferromagnet in 158 of 184, missed measured ordered moments by 0.3 μB on average, and gave an order to 10 of 11 that really have none. Its competing phases and elements may have used any of our builds. Put on one zero, their energies agreed within 0.13 meV per atom in nine of ten, but about one magnetic run in fifty ended in another state."}, "notes": ["The moments are spins alone, and a site's is that within a sphere whose radius is about 0.4 of its atom's shortest bond.", "A label such as Cu1 counts that element's sites, in the structure's order.", "The polarisation is averaged over about 0.1 eV.", "Moments that are too large can reverse the polarisation's sign, as they do in iron.", "With a U, an order of the d orbitals can distort a crystal far more than it really does."], "caution": "Some of these results are doubtful; see the notes after them.", "structure": {"cell": {"a": 8.305, "b": 8.32, "c": 8.554, "alpha": 92.48, "beta": 117.91, "gamma": 118.28}, "sites": [["Cu", "1a", 0, 0, 0], ["Cu", "1a", 0.0031, 0.5023, 0.5077], ["Fe", "1a", 0.2921, 0.3605, 0.6546], ["Fe", "1a", 0.2925, 0.8593, 0.1547], ["Fe", "1a", 0.7163, 0.1468, 0.8601], ["Ti", "1a", 0.7084, 0.6419, 0.3572], ["P", "1a", 0.2019, 0.4582, 0.2554], ["P", "1a", 0.2127, 0.9454, 0.4713], ["P", "1a", 0.4775, 0.2436, 0.0376], ["P", "1a", 0.5212, 0.7573, 0.9711], ["P", "1a", 0.7908, 0.0578, 0.5417], ["P", "1a", 0.7965, 0.5465, 0.7548], ["O", "1a", 0.0263, 0.7438, 0.4445], ["O", "1a", 0.0415, 0.2601, 0.0953], ["O", "1a", 0.1665, 0.4471, 0.4175], ["O", "1a", 0.1727, 0.6124, 0.185], ["O", "1a", 0.179, 0.9371, 0.2765], ["O", "1a", 0.1844, 0.1081, 0.5078], ["O", "1a", 0.2981, 0.0841, 0.0594], ["O", "1a", 0.3396, 0.5984, 0.7782], ["O", "1a", 0.359, 0.3064, 0.8847], ["O", "1a", 0.406, 0.8291, 0.0185], ["O", "1a", 0.4263, 0.9797, 0.6243], ["O", "1a", 0.4365, 0.5146, 0.3278], ["O", "1a", 0.57, 0.5015, 0.6845], ["O", "1a", 0.5729, 0.0219, 0.3913], ["O", "1a", 0.5985, 0.1778, 0.9953], ["O", "1a", 0.6283, 0.6859, 0.1253], ["O", "1a", 0.6538, 0.4055, 0.232], ["O", "1a", 0.7075, 0.9168, 0.9586], ["O", "1a", 0.8095, 0.8928, 0.4832], ["O", "1a", 0.8246, 0.0597, 0.7337], ["O", "1a", 0.8254, 0.3898, 0.8178], ["O", "1a", 0.8336, 0.5621, 0.5908], ["O", "1a", 0.9667, 0.7452, 0.9172], ["O", "1a", 0.9711, 0.2578, 0.5626]], "relaxed_in": "r²SCAN+U (U = 3 eV on Cu, 2.5 eV on Fe and 1.4 eV on Ti)", "starting_structure": "a calculated one from the Materials Project"}, "values": {"magnetic_order": "ferrimagnetic", "kind_of_order_is_decided_in_this_method": false, "net_moment_μB_per_formula_unit": 12.08, "magnetisation_T": 0.33, "site_moments_μB": {"Cu1": -0.78, "Cu2": -0.77, "Fe2": 3.84, "Fe1": 3.94, "Fe3": 3.98, "O15": 0.07, "O11": 0.05, "O21": 0.08, "O22": -0.03, "O20": 0.05, "O14": 0.07, "O4": 0.08, "O10": 0.05, "O13": 0.08, "O9": 0.07, "O6": -0.04, "O8": 0.04, "O5": -0.09}, "spin_polarisation_at_fermi_level_percent": 46, "list_of_orders": [{"order": "the ground state's order (spins opposed in all of the Cu1–Fe3 pairs at 2.95 Å, all of the Cu2–Fe1 pairs at 2.95 Å, all of the Cu1–Fe2 pairs at 2.97 Å, none of the Fe1–Fe3 pairs at 4.37 Å and all of the Cu1–Fe1 pairs at 4.92 Å)", "energy_meV_per_magnetic_atom": -9.8}, {"order": "spins opposed in none of the Cu1–Fe3 pairs at 2.95 Å, none of the Cu2–Fe1 pairs at 2.95 Å, all of the Cu1–Fe2 pairs at 2.97 Å, all of the Fe1–Fe3 pairs at 4.37 Å and none of the Cu1–Fe1 pairs at 4.92 Å", "energy_meV_per_magnetic_atom": -8.6}, {"order": "spins opposed in all of the Cu1–Fe3 pairs at 2.95 Å, all of the Cu2–Fe1 pairs at 2.95 Å, all of the Cu1–Fe2 pairs at 2.97 Å, all of the Fe1–Fe3 pairs at 4.37 Å and none of the Cu1–Fe1 pairs at 4.92 Å", "energy_meV_per_magnetic_atom": -8.3}, {"order": "parallel spins", "energy_meV_per_magnetic_atom": 0}]}, "ground_state": {"method": "r²SCAN+U", "program": "dft", "energy_above_hull_meV_per_atom": 54}, "notes_on_the_results": {"notes": ["By their coarse meshes of k-points, the list's energies can be several meV off.", "The crystal's relaxation began in space group R3 with 36 atoms in the primitive cell, and didn't keep that symmetry.", "The magnetic order is undecided, since the lowest states are too close to rank with confidence. One of them has opposed spins and no net moment, and the values are for another. Spins are opposed in all of the Cu1–Fe3 pairs at 2.95 Å and in all of the Cu2–Fe1 pairs at 2.95 Å.", "This is the lowest state found from 45 collinear starts. The list's distances and energies, per Cu or Fe atom, are from rougher runs with fewer k-points, on the structure relaxed from parallel spins. With the two compared states relaxed and with the full k-points, this state lies 10.1 meV per Cu or Fe atom below parallel spins. The list leaves out further states, from −6.9 up.", "The electrons with a U may settle in several states, and this is the lowest that a search found in this cell. The orbitals with a U have less symmetry than the starting structure, and the atoms were free to follow. A run that starts from free atoms' orbitals, with high parallel spins, ends instead in another metallic state. That lies 16 meV per atom above the lowest state that a search of the orbitals finds, with both on a starting guess that a learned potential had relaxed and DFT hadn't.", "The ground state's Fermi level lies about 0.3 eV below a gap of about 1.4 eV, with 1 hole between them for every 36 atoms. The minority spin has a gap of 2.58 eV, with the Fermi level within 0.05 eV of its lower edge.", "The crystal comes out as a metal with its U, which suits insulators: a U favours moments, and an order of charges or orbitals that would open a gap can be missed."]}}